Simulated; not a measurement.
{"formula": "InS", "space_group": "I4/mmm", "property": "core-level binding energy in X-ray photoemission", "of": {"line": "S 2p3/2"}, "method": {"name": "HSE06 without the valence electrons' spin–orbit coupling, with a core electron taken out of one atom in a supercell of 36 atoms, and the valence electrons relaxed (ΔSCF)", "program": "dft", "known_error": "In our tests without moments, this calculation in HSE06 missed 25 measured lines of B to Ti by 0.45 eV on average, mostly on the low side."}, "notes": ["The hole leaves the supercell charged. The DFT code adds 0.20 eV for its periodic images, with the electrons' permittivity of 10.7 to 12.6 that it gives in r²SCAN.", "Counted from the valence band's top, an energy tells as much of that top as of the atom's charge, and a spectrum that is counted from the Fermi level would lie higher.", "The energies are the calculation's own, with no measured line to set their scale. In the supercell, the DFT code's search for a lower state of the electrons was off. Satellites, vibrations and surfaces are left out."], "caution": "The crystal's structure or ground state is in some doubt; see the notes after the results.", "values": {"binding_energy_from_the_valence_band_top_eV": 160.74, "counted_from": "the valence band's top"}, "structure": {"cell": {"a": 3.981, "c": 11.272}, "sites": [["In", "4e", 0, 0, 0.124], ["S", "4e", 0, 0, 0.3481]], "relaxed_in": "r²SCAN", "starting_structure": "a calculated one from the Materials Cloud three-dimensional crystals database, as copied in the data set Massive Atomic Diversity"}, "ground_state": {"method": "r²SCAN", "program": "dft", "energy_above_hull_meV_per_atom": 44, "magnetic_order": "none"}, "notes_on_the_results": {"notes": ["The same calculation in plain r²SCAN gives 162.97 eV. Part of that difference is the core's own, and alike in all of the element's crystals.", "The energies include +0.06 eV, by which a finer search of the k-points moves their zero in the ground state's own functional.", "The remaining notes are on the crystal's structure and ground state.", "The crystal lies 44 meV per atom above another structure of this formula, one built by analogy with a form of InSe, in space group P6_3/mmc.", "Another structure of this formula, a measured one (COD 1540925) in space group Pnnm, lies 39 meV per atom below the crystal.", "In r²SCAN, a gap as narrow as this crystal's is often half the real one, or less."]}, "run_times": {"this_property": ["HSE06 single point (4 atoms, 72 k-points): 4 s on 16 vCPUs (AMD EPYC).", "r²SCAN DFPT permittivity and Born charges with their ground state (4 atoms, 400 k-points, further k-points of its own for the field's response): 19 s on 4 vCPUs (AMD EPYC).", "pydefect, image-charge correction: 2 s on 4 vCPUs (AMD EPYC).", "HSE06 ΔSCF core-level binding energy from a ground state and a spin-polarised core-hole run (36 atoms, 2×2×2 k-mesh): 5.3 min on 16 vCPUs (AMD EPYC).", "r²SCAN single point (4 atoms, 72 k-points): 4 s on 4 vCPUs (AMD EPYC).", "r²SCAN ΔSCF core-level binding energy from a ground state and a spin-polarised core-hole run (36 atoms, 2×2×2 k-mesh): 15 s on 16 vCPUs (AMD EPYC).", "Together these used 92 vCPU-minutes."]}}